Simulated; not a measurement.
{"formula": "RhAl", "space_group": "Pm-3m", "property": "relaxed structure and ground state", "method": {"name": "r²SCAN", "program": "VASP 6.6.1", "in_general": "The crystal is relaxed with density functional theory in VASP, a plane-wave PAW code, using r²SCAN, a meta-GGA functional, with spin. DFT starts from a learned potential's guess (PET-MAD or PET-OMat) where that lies near the starting structure, and from the starting structure too where the guess goes far. A few collinear magnetic orders are tried wherever a moment survives, and the relaxation keeps the starting symmetry unless such an order lowers it. All this is at 0 K, for perfectly ordered crystals, without zero-point energy, spin–orbit coupling, a Hubbard U or long-range dispersion forces. VASP gives the energies, forces and stresses, and our own optimiser moves the atoms and the cell, with the stress corrected for the finite cutoff."}, "values": {"volume_Å3_per_atom": 13.19, "density_g_per_cm3": 8.18, "formation_energy_eV_per_atom": -1.169, "cohesive_energy_eV_per_atom": 5.68, "band_gap_eV": 0.0, "magnetic_order": "none"}, "structure": {"cell": {"a": 2.977}, "sites": [["Rh", "1a", 0, 0, 0], ["Al", "1b", 0.5, 0.5, 0.5]], "relaxed_in": "r²SCAN", "starting_structure": "a calculated one from the Materials Project", "before_relaxation": {"space_group": "Pm-3m", "cell": {"a": 2.977}, "sites": [["Rh", "1a", 0, 0, 0], ["Al", "1b", 0.5, 0.5, 0.5]]}}, "notes_on_the_results": {"notes": ["Relaxed RhAl: space group Pm-3m, 2 atoms in the primitive cell, 13.19 Å³ per atom, 8.18 g/cm³", "Neighbours: Rh has 8 Al at 2.58 Å and 6 Rh at 2.98 Å. Al has 8 Rh at 2.58 Å and 6 Al at 2.98 Å.", "Formation energy: −1.169 eV per atom, from fcc Rh (space group Fm-3m) and fcc Al (space group Fm-3m).", "Cohesive energy: 5.68 eV per atom, from free atoms. The elements' own are Rh 5.42, Al 3.60. These all leave out spin–orbit coupling, which usually lowers a free atom's energy more than a bound one's, and so would probably lower the crystal's cohesive energy by up to about 0.09 eV per atom.", "Magnetism: no moments. No lower state came from starting with parallel spins.", "Band gap (r²SCAN): none, so it is a metal. The density of states at the Fermi level, averaged over about 0.1 eV, is 0.21 per eV per atom."]}, "run_times": {"this_calculation": ["VASP, r²SCAN single point, 3 runs (2 atoms, light settings): from 17 s (1,458 k-points) to 26 s (1,458 k-points, spin-polarised) on 4 vCPUs (AMD EPYC), summing to 62 s.", "The learned potential PET-OMat, finite-difference Hessian to precondition DFT's relaxation, 2 runs (2 atoms): 8 to 9 s each on 4 vCPUs (AMD EPYC).", "VASP, r²SCAN relaxation, 2 runs (2 atoms, 2 steps): 42 s (2,048 k-points) and 58 s (4,394 k-points) on 4 vCPUs (AMD EPYC).", "VASP, r²SCAN single point with band energies (2 atoms, 13×13×13 k-mesh, bands at 146 k-points): 32 s on 4 vCPUs (AMD EPYC).", "Together these used 14 vCPU-minutes."]}}